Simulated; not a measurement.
{"material": "amorphous Ge₁₆Sb₁₀As₆S₆₈", "nominal_atomic_percent": {"As": 6.0, "Ge": 16.0, "S": 68.0, "Sb": 10.0}, "how_its_cells_were_made": "A learned potential (a NEP) cooled 6 melts of about 100 atoms (starting temperature 1200 K) at 0.7 K/ps, under 0.3 GPa, and another, PET-MAD, annealed them. VASP, in r²SCAN+rVV10 without spin, then relaxed each glass's atoms and volume at 0 K. The melts were cooled under a load, which was chosen to bring six trial glasses near their measured densities. So fast a quench leaves more disorder than a real glass has, and the composition may really crystallise or unmix.", "cell": "Number 5 of 6. One cell's values scatter about the glass's.", "atoms_in_the_cell": {"As": 6, "Ge": 16, "S": 68, "Sb": 10}, "structure": {"method": "A learned potential's quench, last relaxed in r²SCAN+rVV10 by our DFT code.", "cubic_cell_side_angstrom": 14.125, "positions_angstrom": {"As": [[9.32, 11.57, 5.02], [7.06, 12.43, 10.82], [13.57, 7.02, 2.95], [7.12, 3.45, 12.58], [2.48, 11.22, 2.53], [3.02, 6.79, 4.67]], "Ge": [[5.41, 10.0, 1.08], [12.68, 3.27, 11.7], [5.46, 5.73, 10.27], [7.67, 12.7, 2.25], [5.65, 0.05, 7.21], [10.08, 4.26, 13.73], [10.37, 6.18, 4.05], [13.96, 2.11, 7.04], [14.12, 9.4, 12.73], [1.26, 9.53, 7.46], [9.11, 10.88, 9.23], [13.09, 4.35, 5.27], [3.72, 4.1, 3.32], [5.15, 2.96, 8.66], [0.31, 12.81, 12.6], [9.78, 8.86, 6.41]], "S": [[2.42, 7.69, 7.95], [1.57, 10.95, 12.73], [8.43, 2.68, 5.31], [3.1, 6.08, 2.49], [2.65, 13.06, 1.14], [4.67, 13.76, 9.22], [7.77, 13.89, 6.75], [13.64, 13.29, 0.58], [9.44, 11.45, 2.73], [9.54, 8.95, 0.13], [12.99, 1.99, 13.44], [12.81, 12.77, 11.07], [4.8, 12.65, 5.88], [11.59, 13.24, 0.59], [13.98, 6.38, 5.13], [6.57, 8.11, 1.14], [9.81, 8.83, 8.69], [7.03, 0.35, 3.45], [8.08, 0.33, 10.46], [0.17, 7.63, 14.01], [13.31, 8.75, 7.33], [7.93, 9.83, 5.65], [12.62, 3.88, 7.4], [5.79, 11.53, 2.68], [3.27, 9.49, 1.29], [8.71, 1.66, 3.58], [1.53, 13.77, 4.41], [8.94, 11.17, 11.43], [6.97, 11.31, 8.84], [11.17, 10.32, 5.47], [7.34, 3.39, 9.15], [3.96, 4.79, 8.89], [5.86, 3.61, 3.0], [5.83, 7.19, 6.74], [0.25, 10.53, 2.34], [5.13, 7.91, 10.41], [2.3, 10.48, 5.77], [1.03, 11.14, 9.0], [8.45, 5.8, 3.04], [8.06, 13.4, 0.13], [10.51, 12.34, 8.32], [6.11, 2.15, 0.13], [1.63, 0.22, 11.63], [13.99, 8.38, 10.76], [2.53, 2.53, 2.26], [10.88, 8.99, 12.71], [6.3, 0.23, 13.63], [5.17, 4.59, 12.18], [3.34, 4.67, 5.46], [5.21, 7.69, 4.84], [0.4, 8.99, 3.72], [5.89, 10.69, 13.17], [9.63, 2.29, 0.49], [4.86, 2.07, 6.66], [11.73, 5.33, 0.56], [0.27, 2.56, 4.91], [11.41, 4.21, 3.86], [10.1, 6.65, 6.24], [1.52, 1.98, 8.52], [12.2, 10.53, 13.19], [0.13, 4.75, 11.66], [10.58, 4.15, 11.54], [8.04, 5.19, 13.74], [7.44, 5.45, 9.26], [11.42, 7.84, 3.04], [13.2, 0.01, 7.41], [12.29, 1.99, 9.93], [4.61, 1.44, 10.24]], "Sb": [[4.59, 8.83, 8.14], [9.42, 0.45, 8.44], [12.91, 10.12, 9.36], [10.88, 0.83, 13.06], [2.41, 12.85, 6.51], [14.12, 0.42, 9.75], [7.07, 4.74, 4.8], [3.46, 0.36, 3.05], [7.38, 8.71, 13.0], [12.59, 6.42, 12.59]]}}, "density": {"method": "The volume that VASP's r²SCAN+rVV10 gave after the learned potential's quench.", "known_error": "It was about 4% under the measured density in 32 chalcogenide glasses and films.", "g_per_cm3": 2.95}, "thermal_conductivity": {"method": "Calculated by the harmonic theory of Allen and Feldman, in r²SCAN+rVV10 without spin, by our plane-wave PAW DFT code. That relaxed the cell's atoms again at its volume, to 0.003 eV/Å, and found its force constants by perturbation theory, at 300 eV and Γ. They were interpolated to 4×4×4 wavevectors, with the long-ranged forces of the Born charges. A mode's diffusivity sums its couplings to the others by the heat flux, and we gave that sum's delta function a Gaussian's standard deviation of 0.58 meV, which is four spacings of the lower half of the modes. The modes have Bose–Einstein statistics, and the structure is frozen at every temperature. Anharmonicity, the long free paths of sound waves, any electrons' heat and a film's interfaces are left out.", "known_error": "It usually reads low, and it failed its check on changes. For about 35 chalcogenide glasses and films at room temperature, it gave a median of about 0.75 of the measured value, and 0.6 to 1.15 for eight in ten. Most bulk selenides read about 0.7, as did Ge₂Sb₂Te₅, the best-measured film, while one laboratory's films and two Te-rich glasses mostly read high. It followed the changes among bulk Ge–Ga–Se glasses, but among like tellurides it did worse than assuming none. Other temperatures are unchecked, and many such glasses soften or crystallise below 600 K.", "at_300_k_w_per_m_k": 0.177, "along_x_y_and_z_at_300_k_w_per_m_k": [0.144, 0.23, 0.157], "by_temperature_w_per_m_k": {"100 K": 0.142, "150 K": 0.159, "200 K": 0.168, "250 K": 0.174, "300 K": 0.177, "400 K": 0.18, "500 K": 0.182, "600 K": 0.183}}, "dielectric_response": {"method": "Perturbation theory in r²SCAN+rVV10 by our DFT code, on one shifted k-point, with the ions' part from the harmonic modes at Γ. One soft mode can dominate that part in a cell.", "known_error": "These weren't checked against measurements, and defect levels in a quenched cell's gap can inflate them. In 99 chalcogenide cells the electronic constant was a median 6% above that of a method in VASP, and the static one 9%.", "electronic_dielectric_constant": 5.53, "static_dielectric_constant": 8.41, "mean_born_charges_e": {"As": 1.98, "Ge": 2.56, "S": -1.16, "Sb": 2.6}}, "run_times": ["r²SCAN+rVV10 relaxation, perturbation theory with a field and Allen–Feldman sums in our DFT code (100 atoms): 607 s on 16 vCPUs (AMD EPYC)."]}